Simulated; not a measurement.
{"formula": "CaFeIn5", "space_group": "P4/mmm", "property": "relaxed structure and formation energy", "method": {"name": "r²SCAN", "program": "dft", "known_error": "On magnetic metals in our tests, it missed measured formation enthalpies by 0.08 eV per atom and volumes by 2% on average. Its competing phases and elements may have used any of our builds. Put on one zero, their energies agreed within 0.13 meV per atom in nine of ten, but about one magnetic run in fifty ended in another state."}, "notes": ["A learned potential took the relaxation's first steps, and DFT finished it. No distortion of lower symmetry was looked for, except any that an order of spins or orbitals brings, so the crystal may be unstable against one.", "The hull is built from a list of measured and predicted phases of these elements, in the same method. Most of those were relaxed by a learned potential and then loosely by DFT, which in a few left the potential's cell as it was.", "In our tests the cohesive energies of 22 transition metals missed by 0.4 eV per atom on average, and a compound carries its elements' errors in proportion.", "The states at the Fermi level are averaged over about 0.1 eV.", "A label such as In1 counts that element's sites, in the structure's order.", "Our list of phases has no other structure of this formula, so none was compared.", "r²SCAN puts the magnetic metals Cr, Fe and Co too low in energy beside many of their compounds, so one that has been made can seem unstable, most of all where that element is among its competing phases. In our tests, the formation energies of CoSb, Co₂P, Zr₂Co, HfCo₂, FeGe, FeSi and Cr₃Si lay about 0.1 to 0.2 eV per atom above measured ones, but those of Pt's alloys with Cr or Fe (CrPt₃, FePt, FePt₃ and Fe₃Pt) lay about as far below.", "r²SCAN can give a metal moments that are too large, or that the real one lacks, and can choose the wrong order."], "values": {"formation_energy_eV_per_atom": -0.195, "energy_above_hull_meV_per_atom": 68, "cohesive_energy_eV_per_atom": 2.87, "band_gap_eV": 0.0, "states_at_fermi_level_per_eV_per_atom": 0.46, "unenhanced_sommerfeld_coefficient_mJ_per_K2_per_mol_of_atoms": 1.08, "density_g_per_cm3": 6.75, "volume_Å3_per_atom": 23.53, "magnetic_order": "antiferromagnetic", "kind_of_order_is_decided_in_this_method": true, "net_moment_μB_per_formula_unit": 0.0, "dimensions_of_bonding": 3, "is_polar": false, "nearest_neighbours_Å": {"Fe–In": 2.77, "In–In": 2.98, "Ca–In": 3.28}, "neighbours": {"Ca": "12 In (8 at 3.28 and 4 at 3.29 Å) [cuboctahedron]", "Fe": "8 In at 2.77 Å [cube]", "In1": "8 In at 3.28 Å and 4 Ca at 3.29 Å [cuboctahedron]", "In2": "2 Fe at 2.77 Å, 7 In (1 at 2.98, 2 at 3.28 and 4 at 3.29 Å) and 2 Ca at 3.28 Å"}, "shortest_distances_of_other_pairs_Å": {"Ca–Fe": 3.8}, "lowest_mixture_of_other_formulas": [{"formula": "CaIn2", "space_group": "P6_3/mmc", "share_of_atoms": 0.429, "formation_energy_eV_per_atom": -0.594, "structure_is_from": "the Materials Project"}, {"formula": "In", "space_group": "Cmce", "share_of_atoms": 0.429, "formation_energy_eV_per_atom": -0.019, "lies_below_the_elements_reference": true, "structure_is_by_analogy": true}, {"formula": "Fe", "share_of_atoms": 0.143}], "energy_above_that_mixture_meV_per_atom": 68}, "structure": {"cell": {"a": 4.658, "c": 7.592}, "sites": [["Ca", "1a", 0, 0, 0], ["Fe", "1b", 0, 0, 0.5], ["In", "1c", 0.5, 0.5, 0], ["In", "4i", 0, 0.5, 0.3035]], "relaxed_in": "r²SCAN", "before_relaxation": {"source": "a calculated one from the Alexandria database", "space_group": "P4/mmm", "cell": {"a": 4.653, "c": 7.641}, "sites": [["Ca", "1a", 0, 0, 0], ["Fe", "1b", 0, 0, 0.5], ["In", "1c", 0.5, 0.5, 0], ["In", "4i", 0, 0.5, 0.3058]]}}, "notes_on_the_results": {"notes": ["The formation energy is relative to fcc Ca, ferromagnetic bcc Fe and tetragonal In."]}, "run_times": {"relaxation_and_ground_state": ["The learned potential PET-OMat, first guess at the structure, which DFT may not use (7 atoms): 8 s on 4 vCPUs (AMD EPYC).", "r²SCAN single point, 9 runs: from 8 s (7 atoms, 192 k-points, light settings) to 34 s (14 atoms, 96 k-points, spin-polarised, light settings) on 4 vCPUs, summing to 3.1 min.", "r²SCAN single point, 2 runs (14 atoms, spin-polarised): 9 s (256 k-points) and 10 s (128 k-points, light settings) on 16 vCPUs (AMD EPYC).", "r²SCAN relaxation, 3 runs (spin-polarised): from 9 s (14 atoms, 108 k-points, 4 steps) to 11 s (7 atoms, 512 k-points, 4 steps) on 16 vCPUs (AMD EPYC), summing to 30 s.", "r²SCAN relaxation (14 atoms, 108 k-points, spin-polarised, 5 steps): 2.6 min on 16 vCPUs (AMD EPYC).", "r²SCAN single point, 2 runs (14 atoms, 256 k-points, spin-polarised): 77 to 98 s each on 16 vCPUs (AMD EPYC).", "r²SCAN single point with band energies (14 atoms, 256 k-points, bands at 88 k-points, spin-polarised): 28 s on 16 vCPUs (AMD EPYC).", "Together these used 2.0 vCPU-hours."]}}